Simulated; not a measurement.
{"formula": "RbCuO", "space_group": "I4/mmm", "property": "refractive index and optical absorption", "method": {"name": "r²SCAN by independent particles, moved to HSE06's gap, without excitons, local fields, phonons or spin–orbit coupling", "program": "dft", "known_error": "In our tests on 54 crystals with direct gaps over 1.2 eV, it missed the refractive index measured below the gap by 3% on average, while Abbe numbers were about a quarter too high, and absorption near the edge was often only half the measured."}, "notes": ["The onsets share the error of HSE06's gap. In our tests on 80 compounds of Cu or Ag, HSE06 missed the measured gap by 0.35 eV on average, and was usually too narrow.", "The remaining notes are on the crystal's structure and ground state.", "r²SCAN puts Cu's and Ag's filled d levels too high, so such a compound's gap is typically 0.8 to 1.5 eV too narrow, and can close."], "structure": {"cell": {"a": 9.477, "c": 5.822}, "sites": [["Rb", "8i", 0.3047, 0, 0], ["Cu", "8h", 0.3645, 0.3645, 0], ["O", "8j", 0.2286, 0.5, 0]], "relaxed_in": "r²SCAN", "starting_structure": "a calculated one from the Materials Project"}, "values": {"refractive_index_at_long_wavelengths": 1.86, "electronic_permittivity": 3.46, "refractive_index_at_589_nm": 1.94, "refractive_index_at_589_nm_by_polarisation": {"across c": 1.99, "along c": 1.84}, "birefringence_at_long_wavelengths": 0.115, "birefringence_at_589_nm": 0.154, "abbe_number": 13, "onset_of_direct_absorption_at_1_per_μm_eV": 3.09, "onset_above_band_gap_eV": 0.34, "onset_of_direct_absorption_at_10_per_μm_eV": 3.87, "direct_absorption_at_589_nm_per_μm": 0, "efficiency_of_an_ideal_solar_cell_0.5_μm_thick_by_direct_absorption_percent": 3.2}, "ground_state": {"method": "r²SCAN", "program": "dft", "energy_above_hull_meV_per_atom": 0, "magnetic_order": "none"}, "notes_on_the_results": {"notes": ["Every transition is moved up by 1.24 eV, which makes the least direct gap 2.75 eV, as in HSE06. That is also its band gap.", "The transition across r²SCAN's least direct gap, at Γ, is forbidden or nearly so: its Kane energy 2|p|²/m is under 0.01 eV. The first transition at that point whose mean Kane energy is 1 eV or more lies 0.33 eV higher.", "Direct absorption that is under 1 per μm, but can still matter in a thick piece, begins at the least direct gap of 2.75 eV.", "Some polarisation reaches 1 per μm at 3.08 eV, and at 3.80 eV all of them do, a spread of 0.72 eV. By axis, it is first reached at 3.08 eV across c and 3.80 eV along c.", "Up to 10 eV, the mean ε₂, smoothed by 0.1 eV, has peaks of 4.6 at 5.3 eV, 3.1 at 6.4 eV and 2.8 at 7.9 eV.", "Sunlight (AM1.5G) offers 3.5 mA/cm² above the band gap of 2.75 eV, of which a film 500 nm thick on a mirror, with no reflection at its front, absorbs 1.4. With only the radiative loss of a perfect absorber with that gap, a film's efficiency would be 3.2%.", "The remaining notes are on the crystal's structure and ground state.", "The crystal's relaxation began in space group I-4m2 with 12 atoms in the primitive cell, and ended within 0.03 Å of the higher symmetry of space group I4/mmm."]}, "run_times": {"this_property": ["HSE06 single point with band energies (12 atoms, 81 k-points, bands at 4 k-points): 41 s on 16 vCPUs (AMD EPYC).", "r²SCAN single point with independent-particle optics (12 atoms, 81 k-points, 118 bands, k·p interpolation between the k-points): 61 s on 4 vCPUs (AMD EPYC).", "r²SCAN single point with independent-particle optics (12 atoms, 81 k-points, 1 k-point for the optics, 21 empty bands): 24 s on 4 vCPUs (AMD EPYC).", "Together these used 17 vCPU-minutes."]}}